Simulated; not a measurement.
{"formula": "Ni7Ir2Cu2", "space_group": "P-1", "property": "relaxed structure and formation energy", "method": {"name": "r²SCAN", "program": "dft", "known_error": "On magnetic metals in our tests, it missed measured formation enthalpies by 0.08 eV per atom and volumes by 2% on average. Its competing phases and elements may have used any of our builds. Put on one zero, their energies agreed within 0.13 meV per atom in nine of ten, but about one magnetic run in fifty ended in another state."}, "notes": ["A learned potential took the relaxation's first steps, and DFT finished it. No distortion of lower symmetry was looked for, except any that an order of spins or orbitals brings, so the crystal may be unstable against one.", "The values with spin–orbit coupling rest on a further run, with no atom moved and the spins started along c. All the others leave it out.", "The hull is built from a list of measured and predicted phases of these elements, in the same method. Most of those were relaxed by a learned potential and then loosely by DFT, which in a few left the potential's cell as it was.", "In our tests the cohesive energies of 22 transition metals missed by 0.4 eV per atom on average, and a compound carries its elements' errors in proportion.", "The states at the Fermi level are averaged over about 0.1 eV.", "A label such as Ni1 counts that element's sites, in the structure's order.", "The formation energy is relative to ferromagnetic fcc Ni, fcc Ir and fcc Cu.", "Our list of phases has no other structure of this formula, so none was compared.", "r²SCAN can give a metal moments that are too large, or that the real one lacks, and can choose the wrong order."], "values": {"formation_energy_eV_per_atom": 0.045, "energy_above_hull_meV_per_atom": 52, "cohesive_energy_eV_per_atom": 4.92, "band_gap_eV": 0.0, "states_at_fermi_level_per_eV_per_atom": 0.92, "unenhanced_sommerfeld_coefficient_mJ_per_K2_per_mol_of_atoms": 2.17, "density_g_per_cm3": 12.1, "volume_Å3_per_atom": 11.51, "magnetic_order": "ferromagnetic", "kind_of_order_is_decided_in_this_method": true, "net_moment_μB_per_formula_unit": 6.51, "formation_energy_with_spin_orbit_eV_per_atom": 0.04, "band_gap_with_spin_orbit_eV": 0.0, "states_at_fermi_level_with_spin_orbit_per_eV_per_atom": 0.94, "dimensions_of_bonding": 3, "is_polar": false, "nearest_neighbours_Å": {"Ni–Ni": 2.45, "Ni–Cu": 2.47, "Ni–Ir": 2.51}, "neighbours": {"Ni1": "8 Ni at 2.48 to 2.57 Å, 2 Cu at 2.51 Å and 2 Ir at 2.51 Å [cuboctahedron]", "Ni2": "7 Ni at 2.45 to 2.60 Å, 3 Ir (1 at 2.52, 1 at 2.54 and 1 at 2.58 Å) and 2 Cu at 2.56 and 2.57 Å [cuboctahedron]", "Ni3": "2 Cu at 2.47 and 2.52 Å, 8 Ni at 2.48 to 2.57 Å and 2 Ir at 2.54 and 2.56 Å [cuboctahedron]", "Ni4": "7 Ni at 2.45 to 2.55 Å, 3 Cu (1 at 2.52, 1 at 2.53 and 1 at 2.61 Å) and 2 Ir at 2.53 and 2.57 Å [cuboctahedron]", "Ir": "8 Ni at 2.51 to 2.58 Å, 3 Cu (1 at 2.54, 1 at 2.57 and 1 at 2.58 Å) and 1 Ir at 2.54 Å [cuboctahedron]", "Cu": "8 Ni at 2.47 to 2.61 Å, 3 Ir (1 at 2.54, 1 at 2.57 and 1 at 2.58 Å) and 1 Cu at 2.56 Å [cuboctahedron]"}, "lowest_mixture_of_other_formulas": [{"formula": "Ni", "share_of_atoms": 0.455}, {"formula": "NiIr", "space_group": "I4_1/amd", "share_of_atoms": 0.364, "formation_energy_eV_per_atom": -0.021, "structure_is_from": "Alexandria"}, {"formula": "Cu", "share_of_atoms": 0.182}], "energy_above_that_mixture_meV_per_atom": 52}, "structure": {"cell": {"a": 4.381, "b": 5.643, "c": 5.698, "alpha": 107.73, "beta": 97.01, "gamma": 104.88}, "sites": [["Ni", "1a", 0, 0, 0], ["Ni", "2i", 0.1818, 0.735, 0.6427], ["Ni", "2i", 0.2739, 0.0862, 0.4567], ["Ni", "2i", 0.4617, 0.8245, 0.0952], ["Ir", "2i", 0.3636, 0.4504, 0.2729], ["Cu", "2i", 0.0831, 0.3564, 0.8143]], "relaxed_in": "r²SCAN", "before_relaxation": {"source": "a calculated one from the Alexandria database", "space_group": "P-1", "cell": {"a": 4.438, "b": 5.675, "c": 5.754, "alpha": 107.77, "beta": 96.96, "gamma": 104.71}, "sites": [["Ni", "1a", 0, 0, 0], ["Ni", "2i", 0.181, 0.7338, 0.641], ["Ni", "2i", 0.2741, 0.0873, 0.456], ["Ni", "2i", 0.4598, 0.8224, 0.0943], ["Ir", "2i", 0.3645, 0.4493, 0.2735], ["Cu", "2i", 0.0836, 0.357, 0.8148]]}}, "run_times": {"relaxation_and_ground_state": ["The learned potential PET-OMat, first guess at the structure, which DFT may not use (11 atoms): 9 s on 4 vCPUs (Intel Xeon).", "r²SCAN single point (11 atoms, 80 k-points, spin-polarised): 17 s on 4 vCPUs (AMD EPYC).", "r²SCAN single point, 40 runs: from 12 s (11 atoms, 288 k-points, spin-polarised, light settings) to 2.5 min (22 atoms, 378 k-points, spin-polarised) on 16 vCPUs, summing to 32 min.", "r²SCAN relaxation, 2 runs (spin-polarised, 5 steps): 34 s (11 atoms, 336 k-points) and 75 s (22 atoms, 168 k-points) on 16 vCPUs (Intel Xeon).", "r²SCAN single point, with its SCF unconverged, 5 runs (spin-polarised, light settings): from 6.3 min (22 atoms, 144 k-points) to 11 min (44 atoms, 81 k-points) on 16 vCPUs (Intel Xeon), summing to 40 min.", "r²SCAN single point, 5 runs (spin-polarised, light settings): from 4.5 min (22 atoms, 144 k-points) to 49 min (44 atoms, 81 k-points) on 32 vCPUs, summing to 74 min.", "r²SCAN single point, 5 runs (22 atoms, 144 k-points, spin-polarised, light settings): 2.4 to 3.2 min each on 16 vCPUs (Intel Xeon), summing to 14 min.", "r²SCAN single point with band energies, 3 runs (11 atoms, 768 k-points, spin-polarised): from 45 s (bands at 312 k-points) to 71 s (bands at 311 k-points) on 16 vCPUs, summing to 2.8 min.", "r²SCAN single point with density of states (11 atoms, 175 k-points, 1,400-point k-mesh for the density of states, spin-polarised): 28 s on 16 vCPUs (Intel Xeon).", "r²SCAN+SOC single point with density of states (11 atoms, 175 k-points, 1,400-point k-mesh for the density of states): 3.8 min on 16 vCPUs (Intel Xeon).", "Together these used 65 vCPU-hours."]}}